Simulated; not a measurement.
{"formula": "YSc2N3", "space_group": "P-3m1", "property": "point defect", "of": {"defect": "Mg on Y's site"}, "method": {"name": "HSE06 supercell at one k-point, with the atoms held where r²SCAN left them after a search in PBEsol, and corrected for its size", "program": "VASP 6.6.1, with our DFT code for the band gap and the permittivities, and pydefect 0.10.1 for the correction"}, "notes": ["Charges from +1 to −1 were calculated, in a supercell of 54 atoms whose images lie 9.8 Å apart. There, at one mean-value k-point, away from Γ, VASP relaxed nine defect structures with PBEsol, and then, with r²SCAN, the best at each charge that the defect held. A relaxation stops, often at its first step in the second functional, once it is predicted to gain under 4 meV more in the first or 8 meV in the second, and that gain is counted. One that runs out of steps may have up to 50 meV left. The size correction (after Kumagai and Oba) uses a static permittivity of 59.", "Only the nearest neighbours are listed, so longer bonds may be left out.", "A shallow level's depth isn't the hybrid's own, since the model takes its mass and permittivity from the study in r²SCAN."], "caution": "Some of these results are doubtful; see the notes after them.", "values": {"host_band_gap_eV": 0.91, "stable_charges": [0, -1], "transition_levels": [{"charges": "0/-1", "above_valence_band_eV": 0.0, "below_conduction_band_eV": 0.91, "kind": "shallow acceptor"}]}, "structure": {"cell": {"a": 3.278, "c": 8.029}, "sites": [["Y", "1a", 0, 0, 0], ["Sc", "2d", "1/3", "2/3", 0.3404], ["N", "1b", 0, 0, 0.5], ["N", "2d", "1/3", "2/3", 0.8198]], "relaxed_in": "r²SCAN", "starting_structure": "a calculated one from the Open Quantum Materials Database"}, "ground_state": {"method": "r²SCAN", "program": "our DFT code", "energy_above_hull_meV_per_atom": 54, "magnetic_order": "none"}, "notes_on_the_results": {"notes": ["VASP then ran HSE06 on two of the defect's structures and on the perfect cell, with the atoms held. Those are the states that were stable in r²SCAN or might become so, and the hybrid hasn't tested any other charge. The valence-band top is the perfect cell's highest level, moved by r²SCAN's step from its k-point to the true top, and the gap of 0.9 eV is HSE06's by our DFT code.", "As the Fermi level rises through the gap, the defect's charge goes from 0 to −1. (0/−1) is shallow: no deeper state of its hole was found, and a hydrogen-like model with a calculated band mass of 0.42 free-electron masses binds it by under 0.01 eV. No positive state was found to be stable in the gap.", "Counting from the valence-band top, the study from r²SCAN's energies, in the same gap, has (0/−1) shallow, under 0.01 eV from the valence-band top by a hydrogen-like model.", "At a charge of −1, it has 6 N at 2.37 to 2.39 Å, where Y had 6 N at 2.38 Å.", "In HSE06 some of the charge is in a band at a charge of 0, so that state is left out.", "These further numbers aren't settled. A state at a charge of 0 isn't counted, since some of the charge is in a band. If it is counted, then by HSE06's own states, at 0 and −1, (0/−1) lies 0.15 eV inside the valence band. The energy of so spread a hole depends on the cell. At its one k-point, the perfect crystal's highest filled level lies 0.44 eV below the valence-band top, and the hole gains up to 0.19 eV by exchange with itself.", "The remaining notes are on the crystal's structure and ground state.", "In r²SCAN, a gap as narrow as this crystal's is often half the real one, or less."], "on_the_method": {"known_error": "Only two deep acceptors' levels were checked, which were 0.06 and 0.13 eV deeper than measured."}}, "run_times": {"this_property": ["Our DFT code, r²SCAN single point (6 atoms, 144 k-points): 7 s on 4 vCPUs (Intel Xeon Platinum 8488C).", "Our DFT code, HSE06 single point with band energies (6 atoms, 243 k-points, bands at 1 k-point): 19 s on 16 vCPUs (AMD EPYC).", "Our DFT code, r²SCAN single point with band energies (6 atoms, 243 k-points, bands at 4 k-points): 4 s on 4 vCPUs (Intel Xeon 6975P-C).", "Our DFT code, r²SCAN DFPT Γ-point phonons, permittivity and Born charges with their ground state (6 atoms, 400 k-points, 1,176-point k-mesh for the density and further k-points of its own for the field's response): 26 s on 16 vCPUs (AMD EPYC).", "pydefect, finite-size charge corrections, 9 runs: 2 to 4 s each on 4 vCPUs, summing to 23 s.", "Its runs, timed or not, include those on the perfect crystal, and the semilocal search for the defect's structures."]}}